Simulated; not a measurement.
{"formula": "PbS", "space_group": "Cmcm", "property": "point defect", "of": {"defect": "S vacancy"}, "method": {"name": "DD-RSH-CAM supercell at one k-point, with the atoms held where r²SCAN+rVV10 left them after a search in PBEsol, and corrected for its size", "program": "VASP 6.6.1, with our DFT code for the band gap and the permittivities, our DFT code for the step to the valence-band top, and pydefect 0.10.1 for the correction", "known_error": "Seven anion vacancies' levels were 0.2 eV from measured ones on average. Any check of this hybrid's levels against measurement, here or in the notes, used r²SCAN's step from the supercell's highest filled level to the valence-band top. None was repeated with the hybrid's own step, which is used here. That step is calculated in our DFT code, and is taken to be the same in VASP."}, "notes": ["The remaining notes are on the crystal's structure and ground state.", "Without spin–orbit coupling, the gap in r²SCAN+rVV10 of a compound of Pb, Bi or Po can be far wider than the real one, as it is in PbTe and Bi₂Te₃.", "With spin–orbit coupling a gap in r²SCAN+rVV10 is usually too narrow, so it needn't be nearer the real one than the gap without."], "caution": "Some of these results are doubtful; see the notes after them.", "structure": {"cell": {"a": 4.131, "b": 11.734, "c": 4.258}, "sites": [["Pb", "4c", 0, 0.1275, 0.25], ["S", "4c", 0, 0.3562, 0.25]], "relaxed_in": "r²SCAN+rVV10", "starting_structure": "a calculated one from the Materials Project"}, "values": {"host_band_gap_eV": 1.55, "stable_charges": [2, 0], "further_charges_may_be_stable": true, "transition_levels": [{"charges": "+2/0", "above_valence_band_eV": 0.94, "below_conduction_band_eV": 0.61}]}, "ground_state": {"method": "r²SCAN+rVV10", "program": "our DFT code", "energy_above_hull_meV_per_atom": 19, "magnetic_order": "none"}, "notes_on_the_results": {"notes": ["Charges from +2 to 0 were calculated, in a supercell of 48 atoms whose images lie 11.7 Å apart. There, at one mean-value k-point, away from Γ, VASP relaxed seven defect structures with PBEsol, and then, with r²SCAN+rVV10, the best at each charge that the defect held. A relaxation stops, often at its first step in the second functional, once it is predicted to gain under 4 meV more in the first or 8 meV in the second, and that gain is counted. One that runs out of steps may have up to 50 meV left. The size correction (after Kumagai and Oba) uses a static permittivity taken as 16 to over 200 by axis. In our DFT code's perturbation theory with r²SCAN a polar vibration is too near zero in frequency to fix the permittivity, and that vibration is taken as real and very soft.", "VASP then ran DD-RSH-CAM on three of the defect's structures and on the perfect cell, with the atoms held. Those are the states that were stable in r²SCAN or might become so, and the hybrid hasn't tested any other charge. The valence-band top is the perfect cell's highest level, moved by DD-RSH-CAM's own step from its k-point to the true top, and the gap of 1.5 eV is DD-RSH-CAM's by our DFT code. These values leave out spin–orbit coupling, which narrows the ground state's gap by 0.28 eV. The step from the perfect cell's highest filled level to the valence-band top is 0.33 eV, by two DD-RSH-CAM runs in our DFT code on r²SCAN+rVV10's structures: the perfect supercell at its one k-point, and the crystal's own cell on a k-mesh. Having only one k-point shifts that level, usually downwards through the exact exchange, and counting the step from it cancels that error. DD-RSH-CAM's share of exact exchange falls from 100% at short range to 8% at long range, which is the inverse of the crystal's electronic permittivity, and is half way between at 0.4 Å.", "As the Fermi level rises through the gap, the defect's charge goes from +2 to 0. (+2/0) lies 0.94 eV above the valence-band top and 0.61 eV below the conduction-band bottom. It takes more than one electron at once, but there the charge +1 lies 0.01 eV higher, so near that a negative U isn't shown. No negative state was found to be stable in the gap.", "Counting from the valence-band top, the study from r²SCAN+rVV10's energies, in HSE06's gap of 1.6 eV, has (+2/+1) at 0.95 eV; (+1/0) at 1.00 eV. That puts (+2/+1) 0.66 eV and (+1/0) 0.61 eV below HSE06's conduction-band bottom.", "At a charge of +2, its 5 nearest Pb (at first 2.68 to 2.97 Å away) move by 0.1 to 0.5 Å outwards. At a charge of 0, its 5 nearest Pb (at first 2.68 to 2.97 Å away) move by up to 0.3 Å inwards.", "No run was made at a negative charge, since the search stops where PBEsol shows no level of the defect's own for more electrons, so such a state isn't ruled out.", "The remaining notes are on the crystal's structure and ground state.", "The crystal lies 19 meV per atom above another structure of this formula, a measured one (COD 9013402) in space group Fm-3m."]}, "run_times": {"this_property": ["Our DFT code, r²SCAN DFPT permittivity and Born charges with their ground state (4 atoms, 216 k-points, 1,056-point k-mesh for the density and further k-points of its own for the field's response): 83 s on 4 vCPUs (AMD EPYC).", "Our DFT code, RPA@r²SCAN dielectric matrix at one q-point with its ground state (4 atoms, 6 k-points, 926 empty bands, 150 eV screening cutoff): 8 s on 16 vCPUs (AMD EPYC).", "Our DFT code, DD-RSH-CAM single point (4 atoms, 300 k-points): 32 s on 16 vCPUs (AMD EPYC).", "Our DFT code, DD-RSH-CAM's screened stand-in single point with band energies (4 atoms, 300 k-points, bands at 9 k-points): 1.8 min on 16 vCPUs (AMD EPYC).", "Our DFT code, r²SCAN single point, 2 runs (4 atoms): 4 s (420 k-points) and 5 s (120 k-points) on 4 vCPUs (AMD EPYC).", "Our DFT code, r²SCAN single point with band energies, 5 runs (4 atoms): from 4 s (120 k-points, bands at 21 k-points) to 7 s (120 k-points, bands at 116 k-points) on 4 vCPUs (AMD EPYC), summing to 27 s.", "Our DFT code, HSE06 single point with band energies (4 atoms, 300 k-points, bands at 9 k-points): 1.7 min on 16 vCPUs (AMD EPYC).", "Our DFT code, r²SCAN DFPT Γ-point phonons, permittivity and Born charges with their ground state (4 atoms, 216 k-points, 1,056-point k-mesh for the density and further k-points of its own for the field's response): 35 s on 16 vCPUs (AMD EPYC).", "Our DFT code, r²SCAN DFPT Γ-point phonons with their ground state (4 atoms, 864 k-points): 26 s on 16 vCPUs (AMD EPYC).", "pydefect, finite-size charge corrections, 8 runs: 2 to 3 s each on 4 vCPUs (AMD EPYC), summing to 21 s.", "Our DFT code, DD-RSH-CAM single point of the perfect supercell for the step to the valence-band top (48 atoms, 1 k-point): 12 s on 16 vCPUs (Intel Xeon).", "Our DFT code, DD-RSH-CAM single point with band edges for the step to the valence-band top (4 atoms, 210 k-points): 11 s on 16 vCPUs (Intel Xeon).", "Its runs, timed or not, include those on the perfect crystal, and the semilocal search for the defect's structures."]}}